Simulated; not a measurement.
{"formula": "WB2", "space_group": "P6_3/mmc", "property": "electric field gradients and quadrupole couplings", "method": {"name": "r²SCAN", "program": "dft", "known_error": "In our tests on 74 crystals, 83 quadrupole couplings of various elements lay typically 10% from the measured ones, and within 25% four times in five, though small ones can be far off."}, "notes": ["The gradients are for atoms at rest. Vzz is the tensor's principal value of largest size. A coupling is the size of eQVzz/h, for the isotope's tabulated quadrupole moment Q (Stone, IAEA, INDC(NDS)-0833, 2021).", "Spin–orbit coupling is left out, which can move the gradients at and beside W. In our tests it moved some heavy elements' by next to nothing, and Bi's in Bi₂Se₃ by over half.", "We haven't compared a gradient at W with measurement, so the known error doesn't cover it.", "The remaining notes are on the crystal's structure and ground state.", "A crystal with this formula and space group has been made, but this one began from another, predicted structure, and needn't have the same arrangement of atoms."], "caution": "Some of these results are doubtful; see the notes after them.", "values": {"sites": {"W": {"Vzz_1e21_V_per_m2": -25.1, "asymmetry": 0.0}, "B": {"Vzz_1e21_V_per_m2": -0.52, "asymmetry": 0.0, "Vzz_axis": "along c", "isotope": "11B", "quadrupole_coupling_size_MHz": 0.515, "highest_NQR_line_MHz": 0.258}}}, "structure": {"cell": {"a": 2.924, "c": 7.721}, "sites": [["W", "2c", "1/3", "2/3", 0.25], ["B", "4f", "1/3", "2/3", 0.5406]], "relaxed_in": "r²SCAN", "starting_structure": "a calculated one from the Open Quantum Materials Database"}, "ground_state": {"method": "r²SCAN", "program": "dft", "energy_above_hull_meV_per_atom": 0, "magnetic_order": "none"}, "notes_on_the_results": {"notes": ["By Löwdin's projections, B's p orbital along the axis of Vzz holds 0.97 electrons, and the two across it 0.80 each on average. These counts move charge from anions to cations, so they compare only between sites with like neighbours, and to about 0.03 electron. In our tests an imbalance of under 0.2 electron followed the gradient poorly.", "At W, a coarser mesh of k-points may change the gradient by up to a quarter, or by 0.04 × 10²¹ V/m² where it is small."]}, "run_times": {"this_property": ["r²SCAN single point with electric field gradients, 2 runs (6 atoms): 6 s (4,356 k-points) and 10 s (8,624 k-points) on 4 vCPUs (AMD EPYC).", "r²SCAN single point (6 atoms, 2,023 k-points): 6 s on 4 vCPUs (AMD EPYC).", "Together these used 88 vCPU-seconds."]}}